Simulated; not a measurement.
{"subject": "A step of wet etching: the Ge–S bond of Ge(OH)₃–SGeH₃, attacked in water by HF, with 3 further water molecules", "context": "The cluster is a free molecule that stands for one site of sulfur-passivated germanium, with no lattice to hold it. The etchant is met in dilute HF. Clusters and etchants are crossed systematically, so this needn't be a workable etch, and one step's rate isn't a film's etch rate.", "cluster_smiles": "[OH][Ge:1]([OH])([OH])[S:2][GeH3]", "etchant_smiles": "[FH:3]", "numbered_atoms": "1 is the centre, 2 leaves it, and 3 or an atom like it attacks. Protons on N, O, S and halogens are free to move, so the names are of the starting forms.", "total_charge": 0, "method": {"search": "A learned potential (OrbMol-v2), with a correction for the solvent that we fitted to DFT, searched at random for the complexes, intermediates and saddles, with protons passing directly or by way of the other molecules. It kept only paths on which the named etchant breaks the named bond, though a water may bind the centre too, and which leave the cluster's other bonds whole. So an attack by another of the molecules, on another bond or on a capping group may be faster. Most of that search ran on a quicker network that we taught to copy the potential, which then refined the lowest. All structures are closed shells, so no path by way of radicals, or of the solid's own electrons and holes, was searched.", "structures_and_vibrations": "B3LYP-D4 in PySCF, in a C-PCM continuum of water with SMD's radii (but at least 2 Å for metals), then converged the lowest candidates, followed each saddle downhill to both its ends by relaxations in short steps, and gave the vibrations, by differences of its forces. Its basis is def2-SVP on H to F, and def2-TZVP on heavier atoms without the main groups' f functions, with diffuse functions on N, chalcogens and halogens. Every structure, vibration and energy here is from DFT or beyond. ", "energies": "Final energies are single points by PySCF, in the def2-TZVPD basis with density fitting, in SMD's continuum of water at 25 °C, with SMD18's radii for Br and I and at least 2 Å for each metal. Elements past Kr have def2's scalar-relativistic core potentials, and there is no other relativity, no spin–orbit coupling and no counterpoise correction. The second continuum is C-PCM, with 1.2 times the van der Waals radii (1.32 Å for H, and at least 2.4 Å for metals) and no surface tensions. The values in a vacuum are on the same structures. There most ions with two or more negative charges don't bind their last electrons, which only the basis holds in. CCSD(T) is a composite estimate of its basis limit in a vacuum, with ωB97M-V's solvation energy added: Hartree–Fock in quadruple zeta, MP2's correlation extrapolated from triple and quadruple zeta (both by PySCF), and Psi4's DLPNO-CCSD(T) less its local MP2 in triple zeta, with its normal cut-offs, but for a tight one on pairs and looser ones on triples. The bases are jun-cc-pV(n+d)Z for H, B to F and Al to Cl, cc-pwCVnZ for the d block, and aug-cc-pwCVnZ less its highest diffuse shell for the heavier p block, with core potentials from Cu on. The d block's outer cores and the heavier p block's d shells are correlated, and other cores are frozen. On 14 small reactions of ours, the local approximation was 0.014 eV (0.6% of their mean size) from canonical CCSD(T) on average, and at most 0.04 eV (3%), and bound every complex a little too weakly.", "charges_and_bond_orders": "Charges, Wiberg's bond orders (both in intrinsic atomic orbitals) and frontier levels are ωB97M-V's in SMD. Atoms are numbered by their lines in that point's own structure, and angles are in degrees.", "free_energies": "A free energy adds to each method's energy the zero-point and thermal terms of a rigid rotor and harmonic oscillator, with Grimme's free-rotor entropy for soft modes, at 1 mol/L. Each state is the lowest arrangement that was found for it, with no symmetry number or entropy of conformers, so values are for one bond. Changes of conformer and of hydrogen bonds, the moves of protons away from an intermediate's centre or within the reactants' and products' complexes, and a metal's uptake of water are all taken to be fast.", "barriers_and_rates": "The barrier is the largest rise in free energy along the path, from the separate reactants, their complex, or any intermediate that is reached before that rise's top. B3LYP-D4, with estimated thermal terms, judges which minima off the path are so reached. But where such a minimum seemed deep enough to raise the barrier, and its way in lay within about 30 kJ/mol of that top, ωB97M-V at 25 °C settles it for all methods. Every method's barrier is along the path that is lowest by ωB97M-V, which needn't be its own lowest. Rates are Eyring's, with no tunnelling or recrossing. The continuum is that of pure water at 25 °C at every temperature, which is a rough stand-in for a hot or concentrated bath, and its own entropy is counted in the energy. Bringing molecules together costs a gas's entropy here, so a barrier from the separate reactants probably grows too fast with temperature, by roughly 15 kJ/mol in 100 K, and these rates give no reliable activation energy."}, "known_errors": "These calculations missed their check against measurements, in every method. On 31 measured rates of molecules in water, ωB97M-V's barriers are 13 kJ/mol (17%) off on average, which is over a hundredfold in rate. It orders 49 of 53 clearly different pairs of molecules' rates rightly, but its differences are about as far off as the measured ones are large. Against 19 etch rates of Si, Ge and their compounds, each taken as one site's barrier, it's 27 kJ/mol (30%) off, and orders only 16 of 21 clear pairs rightly, so it doesn't predict selectivities. Its 22 activation energies are 30 kJ/mol (51%) too low on average. No molecule tested an oxidation, fluoride's attack on Si, or any bond of Si or Ge but Si–O, and nothing tested HfO₂, ZrO₂, a low-k film or any III–V compound but AlN. In our own tests, three new searches in place of the one, with an earlier and less thorough way of following them up, moved 102 barriers by 4 kJ/mol (6%) on average, 13 of them by over 10, and by at most 26. Converging and vibrating the structures again in a triple-zeta basis on every atom moved 21 smaller cases' barriers by 1.2 kJ/mol (1.4%) on average, and by at most 4. The forces leave out the grid's response. Adding it, on a finer grid, moved 34 structures' free energies by 0.3 kJ/mol on average (0.4% of a typical barrier), and by at most 3.", "separate_reactants": {"about": "The zero of every level is the cluster alone at 1 mol/L, and the etchant together with its waters at 1 mol/L, each in the continuum.", "cluster": {"centre": "Ge2", "centre's_charge": 1.52, "centre's_neighbours": [{"atoms": "Ge2–S5", "group": "S(Ge), which leaves", "length_ang": 2.2, "bond_order": 0.97, "charge": -0.47, "hydrogen_bonds_accepted": 0}, {"atoms": "Ge2–O1", "group": "OH", "length_ang": 1.785, "bond_order": 0.76, "charge": -0.87, "hydrogen_bonds_accepted": 0, "angle_from_the_leaving_atom": 116}, {"atoms": "Ge2–O3", "group": "OH", "length_ang": 1.785, "bond_order": 0.76, "charge": -0.87, "hydrogen_bonds_accepted": 0, "angle_from_the_leaving_atom": 117}, {"atoms": "Ge2–O4", "group": "OH", "length_ang": 1.79, "bond_order": 0.77, "charge": -0.87, "hydrogen_bonds_accepted": 0, "angle_from_the_leaving_atom": 103}], "highest_filled_eV": -9.666, "lowest_empty_eV": 0.459}, "etchant_with_its_waters": {"molecules": "HF + 3 H₂O", "highest_filled_eV": -11.694}}, "mechanism": "associative: the centre takes a new group, and the bond breaks afterwards", "lowest_path_found": [{"point": "the reactants' complex", "molecules": "Ge₂H₆SO₃ + HF + 3 H₂O", "free_energy_at_25_C_kJ_per_mol": {"ωB97M-V": 20.4, "PBE0-D3(BJ)": 13.6, "r²SCAN-D4": 13.7, "LC-ωPBE-D3(BJ)": 20.1, "ωB97M-V in C-PCM": 23.9}, "energy_without_thermal_terms_by_ωB97M-V_kJ_per_mol": -35.3, "centre": "Ge2", "centre's_charge": 1.52, "centre's_neighbours": [{"atoms": "Ge2–S5", "group": "S(Ge), which leaves", "length_ang": 2.206, "bond_order": 0.97, "charge": -0.46, "hydrogen_bonds_accepted": 0}, {"atoms": "Ge2–O1", "group": "OH", "length_ang": 1.772, "bond_order": 0.78, "charge": -0.85, "hydrogen_bonds_accepted": 1, "angle_from_the_leaving_atom": 117}, {"atoms": "Ge2–O3", "group": "OH", "length_ang": 1.783, "bond_order": 0.77, "charge": -0.86, "hydrogen_bonds_accepted": 0, "angle_from_the_leaving_atom": 110}, {"atoms": "Ge2–O4", "group": "OH", "length_ang": 1.8, "bond_order": 0.71, "charge": -0.84, "hydrogen_bonds_accepted": 1, "angle_from_the_leaving_atom": 113}], "imaginary_modes_counted_as_real_per_cm": ["9i"]}, {"point": "saddle 1", "what": "Between the two ends of its descents, Ge2–F7 forms and H17 moves from F7 to O8.", "unstable_mode_per_cm": "136i", "that_mode_mostly_changes": ["Ge2–F7", "F7–H17", "O8–H17"], "free_energy_at_25_C_kJ_per_mol": {"ωB97M-V": 46.2, "PBE0-D3(BJ)": 45.4, "r²SCAN-D4": 38.3, "LC-ωPBE-D3(BJ)": 48.6, "ωB97M-V in C-PCM": 43.6}, "energy_without_thermal_terms_by_ωB97M-V_kJ_per_mol": -11.3, "centre": "Ge2", "centre's_charge": 1.52, "centre's_neighbours": [{"atoms": "Ge2–S5", "group": "S(Ge), which leaves", "length_ang": 2.223, "bond_order": 0.92, "charge": -0.45, "hydrogen_bonds_accepted": 1}, {"atoms": "Ge2–O1", "group": "OH", "length_ang": 1.801, "bond_order": 0.71, "charge": -0.84, "hydrogen_bonds_accepted": 1, "angle_from_the_leaving_atom": 116}, {"atoms": "Ge2–O3", "group": "OH", "length_ang": 1.808, "bond_order": 0.71, "charge": -0.88, "hydrogen_bonds_accepted": 0, "angle_from_the_leaving_atom": 108}, {"atoms": "Ge2–O4", "group": "OH", "length_ang": 1.787, "bond_order": 0.76, "charge": -0.87, "hydrogen_bonds_accepted": 0, "angle_from_the_leaving_atom": 117}, {"atoms": "Ge2–F7", "group": "F", "length_ang": 2.464, "bond_order": 0.14, "charge": -0.63, "hydrogen_bonds_accepted": 1, "angle_from_the_leaving_atom": 79}], "other_changing_bonds": [{"atoms": "F7–H17", "length_ang": 1.209, "bond_order": 0.35}, {"atoms": "O8–H17", "length_ang": 1.146, "bond_order": 0.48}]}, {"point": "intermediate 1", "what": "an adduct", "molecules": "Ge₂H₆SO₃F⁻ + H₃O⁺ + 2 H₂O", "free_energy_at_25_C_kJ_per_mol": {"ωB97M-V": 29.3, "PBE0-D3(BJ)": 28.5, "r²SCAN-D4": 16.1, "LC-ωPBE-D3(BJ)": 33.2, "ωB97M-V in C-PCM": 23.3}, "energy_without_thermal_terms_by_ωB97M-V_kJ_per_mol": -40.8, "centre": "Ge2", "centre's_charge": 1.53, "centre's_neighbours": [{"atoms": "Ge2–S5", "group": "S(Ge), which leaves", "length_ang": 2.238, "bond_order": 0.91, "charge": -0.49, "hydrogen_bonds_accepted": 0}, {"atoms": "Ge2–O1", "group": "OH", "length_ang": 1.912, "bond_order": 0.54, "charge": -0.83, "hydrogen_bonds_accepted": 1, "angle_from_the_leaving_atom": 92}, {"atoms": "Ge2–O3", "group": "OH", "length_ang": 1.819, "bond_order": 0.69, "charge": -0.84, "hydrogen_bonds_accepted": 1, "angle_from_the_leaving_atom": 121}, {"atoms": "Ge2–O4", "group": "OH", "length_ang": 1.824, "bond_order": 0.68, "charge": -0.84, "hydrogen_bonds_accepted": 1, "angle_from_the_leaving_atom": 121}, {"atoms": "Ge2–F7", "group": "F", "length_ang": 1.897, "bond_order": 0.45, "charge": -0.64, "hydrogen_bonds_accepted": 0, "angle_from_the_leaving_atom": 94}]}, {"point": "saddle 2", "what": "Between the two ends of its descents, H22 moves from O10 to S5.", "unstable_mode_per_cm": "243i", "that_mode_mostly_changes": ["O10–H22", "S5–H22"], "free_energy_at_25_C_kJ_per_mol": {"ωB97M-V": 70.2, "PBE0-D3(BJ)": 67.3, "r²SCAN-D4": 55.0, "LC-ωPBE-D3(BJ)": 70.2, "ωB97M-V in C-PCM": 63.6}, "energy_without_thermal_terms_by_ωB97M-V_kJ_per_mol": 13.4, "centre": "Ge2", "centre's_charge": 1.64, "centre's_neighbours": [{"atoms": "Ge2–S5", "group": "SH(Ge), which leaves", "length_ang": 2.444, "bond_order": 0.57, "charge": -0.28, "hydrogen_bonds_accepted": 0}, {"atoms": "Ge2–O1", "group": "OH", "length_ang": 1.798, "bond_order": 0.74, "charge": -0.88, "hydrogen_bonds_accepted": 0, "angle_from_the_leaving_atom": 87}, {"atoms": "Ge2–O3", "group": "OH", "length_ang": 1.809, "bond_order": 0.71, "charge": -0.84, "hydrogen_bonds_accepted": 1, "angle_from_the_leaving_atom": 87}, {"atoms": "Ge2–O4", "group": "OH", "length_ang": 1.808, "bond_order": 0.7, "charge": -0.83, "hydrogen_bonds_accepted": 1, "angle_from_the_leaving_atom": 91}, {"atoms": "Ge2–F7", "group": "F", "length_ang": 1.852, "bond_order": 0.5, "charge": -0.64, "hydrogen_bonds_accepted": 0, "angle_from_the_leaving_atom": 178}], "other_changing_bonds": [{"atoms": "S5–H22", "length_ang": 1.472, "bond_order": 0.72}, {"atoms": "O10–H22", "length_ang": 1.481, "bond_order": 0.22}]}, {"point": "intermediate 2", "what": "an adduct", "molecules": "Ge₂H₇SO₃F + 3 H₂O", "free_energy_at_25_C_kJ_per_mol": {"ωB97M-V": 54.5, "PBE0-D3(BJ)": 64.6, "r²SCAN-D4": 54.5, "LC-ωPBE-D3(BJ)": 61.4, "ωB97M-V in C-PCM": 51.2}, "energy_without_thermal_terms_by_ωB97M-V_kJ_per_mol": 3.8, "centre": "Ge2", "centre's_charge": 1.74, "centre's_neighbours": [{"atoms": "Ge2–S5", "group": "SH(Ge), which leaves", "length_ang": 2.826, "bond_order": 0.26, "charge": -0.26, "hydrogen_bonds_accepted": 0}, {"atoms": "Ge2–O1", "group": "OH", "length_ang": 1.789, "bond_order": 0.74, "charge": -0.83, "hydrogen_bonds_accepted": 1, "angle_from_the_leaving_atom": 82}, {"atoms": "Ge2–O3", "group": "OH", "length_ang": 1.775, "bond_order": 0.79, "charge": -0.85, "hydrogen_bonds_accepted": 0, "angle_from_the_leaving_atom": 79}, {"atoms": "Ge2–O4", "group": "OH", "length_ang": 1.758, "bond_order": 0.82, "charge": -0.88, "hydrogen_bonds_accepted": 0, "angle_from_the_leaving_atom": 84}, {"atoms": "Ge2–F7", "group": "F", "length_ang": 1.822, "bond_order": 0.53, "charge": -0.59, "hydrogen_bonds_accepted": 1, "angle_from_the_leaving_atom": 175}], "imaginary_modes_counted_as_real_per_cm": ["61i"]}, {"point": "held point 1", "what": "No clearly lower saddle was found for this part, in which Ge2–S5 breaks. So B3LYP-D4 held that bond at a series of lengths, and relaxed each structure from its neighbour, starting from an arrangement that the learned potential had searched for. All of that scan lies under a minimum with the bond whole, in another arrangement, so this is that minimum, with the bond held. Any barrier between the two arrangements isn't counted.", "scan's_lengths_ang": [2.84, 2.85, 3.01], "scan's_B3LYP-D4_energies_above_a_minimum_with_the_bond_whole_kJ_per_mol": [-4.8, -5.2, -10.0], "free_energy_at_25_C_kJ_per_mol": {"ωB97M-V": 56.0, "PBE0-D3(BJ)": 66.0, "r²SCAN-D4": 56.0, "LC-ωPBE-D3(BJ)": 62.9, "ωB97M-V in C-PCM": 52.7}, "energy_without_thermal_terms_by_ωB97M-V_kJ_per_mol": 3.8, "centre": "Ge2", "centre's_charge": 1.74, "centre's_neighbours": [{"atoms": "Ge2–S5", "group": "SH(Ge), which leaves", "length_ang": 2.826, "bond_order": 0.26, "charge": -0.26, "hydrogen_bonds_accepted": 0}, {"atoms": "Ge2–O1", "group": "OH", "length_ang": 1.789, "bond_order": 0.74, "charge": -0.83, "hydrogen_bonds_accepted": 1, "angle_from_the_leaving_atom": 82}, {"atoms": "Ge2–O3", "group": "OH", "length_ang": 1.775, "bond_order": 0.79, "charge": -0.85, "hydrogen_bonds_accepted": 0, "angle_from_the_leaving_atom": 79}, {"atoms": "Ge2–O4", "group": "OH", "length_ang": 1.758, "bond_order": 0.82, "charge": -0.88, "hydrogen_bonds_accepted": 0, "angle_from_the_leaving_atom": 84}, {"atoms": "Ge2–F7", "group": "F", "length_ang": 1.822, "bond_order": 0.53, "charge": -0.59, "hydrogen_bonds_accepted": 1, "angle_from_the_leaving_atom": 175}]}, {"point": "the products' complex", "molecules": "GeH₃O₃F + GeH₄S + 3 H₂O", "free_energy_at_25_C_kJ_per_mol": {"ωB97M-V": 31.3, "PBE0-D3(BJ)": 34.8, "r²SCAN-D4": 30.0, "LC-ωPBE-D3(BJ)": 33.9, "ωB97M-V in C-PCM": 34.1}, "energy_without_thermal_terms_by_ωB97M-V_kJ_per_mol": -22.9, "centre": "Ge2", "centre's_charge": 1.84, "centre's_neighbours": [{"atoms": "Ge2–S5", "group": "SH(Ge), which leaves", "length_ang": 4.309, "bond_order": 0, "charge": -0.34, "hydrogen_bonds_accepted": 1}, {"atoms": "Ge2–O1", "group": "OH", "length_ang": 1.756, "bond_order": 0.82, "charge": -0.89, "hydrogen_bonds_accepted": 0}, {"atoms": "Ge2–O3", "group": "OH", "length_ang": 1.756, "bond_order": 0.82, "charge": -0.88, "hydrogen_bonds_accepted": 0}, {"atoms": "Ge2–O4", "group": "OH", "length_ang": 1.774, "bond_order": 0.76, "charge": -0.84, "hydrogen_bonds_accepted": 1}, {"atoms": "Ge2–F7", "group": "F", "length_ang": 1.759, "bond_order": 0.63, "charge": -0.57, "hydrogen_bonds_accepted": 0}], "imaginary_modes_counted_as_real_per_cm": ["10i"]}], "barrier": {"at_25_C_kJ_per_mol": {"ωB97M-V": 70.2, "PBE0-D3(BJ)": 67.3, "r²SCAN-D4": 56.0, "LC-ωPBE-D3(BJ)": 70.2, "ωB97M-V in C-PCM": 63.6}, "range_over_the_methods_kJ_per_mol": 14.2, "that_range_as_percent_of_ωB97M-V's_barrier": 20, "by_ωB97M-V_it_runs": "from the separate reactants to saddle 2", "its_parts_by_ωB97M-V_kJ_per_mol": {"energy_in_a_vacuum": -18.3, "the_continuum": 31.8, "zero_point_energy": 2.2, "thermal_enthalpy": -1.5, "minus_T_times_entropy": 56.0}, "the_same_rise_by_the_structures'_B3LYP-D4_kJ_per_mol": 71.6}, "rates": [{"celsius": 25, "barrier_by_ωB97M-V_kJ_per_mol": 70.2, "log10_of_the_rate_per_second_with_1_mol_per_L_of_etchant": {"ωB97M-V": 0.5, "PBE0-D3(BJ)": 1.0, "r²SCAN-D4": 3.0, "LC-ωPBE-D3(BJ)": 0.5, "ωB97M-V in C-PCM": 1.6}, "log10_of_the_dilute_rate_constant_from_the_separate_reactants_by_ωB97M-V_L_per_mol_s": 0.5}, {"celsius": 80, "barrier_by_ωB97M-V_kJ_per_mol": 81.0, "log10_of_the_rate_per_second_with_1_mol_per_L_of_etchant": {"ωB97M-V": 0.9, "PBE0-D3(BJ)": 1.3, "r²SCAN-D4": 3.1, "LC-ωPBE-D3(BJ)": 0.9, "ωB97M-V in C-PCM": 1.9}}], "other_minima": [{"point": "intermediate 3", "what": "an adduct", "molecules": "Ge₂H₇SO₃F + 3 H₂O", "free_energy_at_25_C_kJ_per_mol": {"ωB97M-V": 11.5, "PBE0-D3(BJ)": 17.5, "r²SCAN-D4": 9.4, "LC-ωPBE-D3(BJ)": 16.1, "ωB97M-V in C-PCM": 7.8}, "energy_without_thermal_terms_by_ωB97M-V_kJ_per_mol": -50.1, "centre": "Ge2", "centre's_charge": 1.53, "centre's_neighbours": [{"atoms": "Ge2–S5", "group": "S(Ge), which leaves", "length_ang": 2.225, "bond_order": 0.93, "charge": -0.48, "hydrogen_bonds_accepted": 0}, {"atoms": "Ge2–O1", "group": "OH₂", "length_ang": 2.016, "bond_order": 0.4, "charge": -0.71, "hydrogen_bonds_accepted": 0, "angle_from_the_leaving_atom": 94}, {"atoms": "Ge2–O3", "group": "OH", "length_ang": 1.815, "bond_order": 0.7, "charge": -0.84, "hydrogen_bonds_accepted": 1, "angle_from_the_leaving_atom": 120}, {"atoms": "Ge2–O4", "group": "OH", "length_ang": 1.798, "bond_order": 0.74, "charge": -0.88, "hydrogen_bonds_accepted": 0, "angle_from_the_leaving_atom": 122}, {"atoms": "Ge2–F7", "group": "F", "length_ang": 1.866, "bond_order": 0.48, "charge": -0.65, "hydrogen_bonds_accepted": 0, "angle_from_the_leaving_atom": 92}]}], "ways_into_side_wells": [{"from": "the reactants' complex", "to": "intermediate 3", "point": "saddle 3", "what": "Between the two ends of its descents, Ge2–F7 forms.", "unstable_mode_per_cm": "108i", "that_mode_mostly_changes": ["Ge2–F7"], "free_energy_at_25_C_kJ_per_mol": {"ωB97M-V": 68.8, "PBE0-D3(BJ)": 68.5, "r²SCAN-D4": 57.2, "LC-ωPBE-D3(BJ)": 71.7, "ωB97M-V in C-PCM": 71.7}, "energy_without_thermal_terms_by_ωB97M-V_kJ_per_mol": 3.7, "centre": "Ge2", "centre's_charge": 1.5, "centre's_neighbours": [{"atoms": "Ge2–S5", "group": "S(Ge), which leaves", "length_ang": 2.197, "bond_order": 1.0, "charge": -0.43, "hydrogen_bonds_accepted": 0}, {"atoms": "Ge2–O1", "group": "OH₂", "length_ang": 1.873, "bond_order": 0.57, "charge": -0.7, "hydrogen_bonds_accepted": 0, "angle_from_the_leaving_atom": 111}, {"atoms": "Ge2–O3", "group": "OH", "length_ang": 1.793, "bond_order": 0.74, "charge": -0.87, "hydrogen_bonds_accepted": 0, "angle_from_the_leaving_atom": 112}, {"atoms": "Ge2–O4", "group": "OH", "length_ang": 1.774, "bond_order": 0.8, "charge": -0.85, "hydrogen_bonds_accepted": 0, "angle_from_the_leaving_atom": 122}, {"atoms": "Ge2–F7", "group": "F", "length_ang": 2.524, "bond_order": 0.13, "charge": -0.69, "hydrogen_bonds_accepted": 2, "angle_from_the_leaving_atom": 80}]}], "net_reaction": {"about": "That bond's reaction with the neutral reagent, between separate molecules in the continuum with no explicit water, each at 1 mol/L but for water, which is pure. Against eight measured equilibria, ωB97M-V's net reactions are 28 kJ/mol (109%) too favourable for the four in which HF replaces a borate's OH, and 6 (47%) off on average for the rest. Against the NBS tables (Wagman et al., J. Phys. Chem. Ref. Data 11, Suppl. 2, 1982), ωB97M-V in SMD hydrates a lone HF 14 kJ/mol (43%) too weakly, and a water 4 kJ/mol (16%) too strongly, which by itself makes the side with HF too high.", "smiles": "F + [OH][Ge]([OH])([OH])[S][GeH3] >> [OH][Ge]([OH])([OH])[F] + [SH][GeH3]", "free_energy_at_25_C_kJ_per_mol": {"ωB97M-V": -20.0, "PBE0-D3(BJ)": -11.8, "r²SCAN-D4": -21.0, "LC-ωPBE-D3(BJ)": -17.7, "CCSD(T)": -15.1, "ωB97M-V in C-PCM": -20.7}, "energy_without_thermal_terms_by_ωB97M-V_kJ_per_mol": -3.0}, "other_saddles_or_held_points": {"about": "These are the structures' own B3LYP-D4 energies, with no thermal terms, above the reactants' complex. None is on the paths above.", "list": [{"between": ["the products' complex", "intermediate 1"], "is_a_saddle": true, "energy_kJ_per_mol": 74.4, "changing_bonds_ang": ["Ge–S 3.62"]}, {"between": ["intermediate 3", "intermediate 2"], "is_a_saddle": true, "energy_kJ_per_mol": 81.6, "changing_bonds_ang": ["S–H 1.52", "O–H 1.38"]}, {"between": ["the products' complex", "intermediate 3"], "is_a_saddle": true, "energy_kJ_per_mol": 89.2, "changing_bonds_ang": ["Ge–S 2.52", "S–H 1.53", "O–H 1.36"]}]}, "starts_in_the_search": 10239, "series": ["Ge(OH)₃ bound to a bridge or a halogen, in which what changes is the group that leaves", "Ge(OH)₃–SGeH₃ with each etchant"], "structures_ang": {"the separate cluster": ["O -0.268 1.751 0.794", "Ge 0.867 0.628 -0.005", "O 1.536 -0.147 1.457", "O 2.142 1.496 -0.912", "S -0.013 -0.709 -1.515", "Ge -1.829 -1.496 -0.367", "H -0.791 2.261 0.155", "H 2.178 -0.843 1.243", "H 2.699 2.042 -0.332", "H -1.344 -2.040 0.982", "H -2.348 -2.597 -1.298", "H -2.829 -0.345 -0.203"], "the reactants' complex": ["O -0.373 0.148 1.523", "Ge -1.438 0.797 0.265", "O -3.034 0.381 0.941", "O -1.075 -0.201 -1.189", "S -1.329 2.964 -0.134", "Ge 0.699 3.154 -1.177", "F 2.445 -2.000 -0.720", "O 2.233 0.160 0.925", "O 0.140 -2.587 -0.773", "O -0.560 -2.595 1.832", "H 0.599 0.191 1.285", "H -3.775 0.678 0.388", "H -1.508 0.104 -2.003", "H 0.801 2.062 -2.246", "H 0.622 4.565 -1.771", "H 1.799 3.036 -0.114", "H 1.421 -2.279 -0.752", "H 2.383 -0.585 0.300", "H 2.469 0.959 0.428", "H -0.138 -2.722 0.175", "H -0.334 -1.758 -1.037", "H -1.474 -2.863 2.016", "H -0.574 -1.608 1.838"], "saddle 1": ["O -1.037 0.534 -1.141", "Ge -1.294 0.673 0.636", "O -2.890 -0.172 0.712", "O -1.756 2.306 1.198", "S 0.131 -0.458 1.914", "Ge -1.016 -2.405 2.235", "F 0.735 2.052 0.404", "O 2.419 1.286 -1.052", "O 0.764 1.236 -3.086", "O 2.555 -1.229 -0.230", "H -1.811 0.106 -1.546", "H -3.313 -0.095 1.581", "H -0.962 2.868 1.173", "H 0.011 -3.252 3.001", "H -2.263 -2.117 3.079", "H -1.358 -3.013 0.870", "H 1.621 1.671 -0.325", "H 2.560 0.324 -0.800", "H 1.930 1.261 -1.933", "H 0.053 0.977 -2.450", "H 0.848 0.485 -3.695", "H 1.787 -1.181 0.376", "H 2.287 -1.859 -0.919"], "intermediate 1": ["O -0.300 1.676 -0.172", "Ge 0.827 0.134 -0.087", "O 0.268 -0.075 1.631", "O -0.133 -0.671 -1.411", "S 2.643 1.348 -0.575", "Ge 4.258 -0.203 -0.917", "F 1.802 -1.482 0.102", "O -2.843 -0.680 -1.408", "O -2.711 1.274 0.277", "O -2.229 0.282 2.613", "H -0.208 2.141 -1.018", "H -1.684 1.498 0.071", "H 0.249 -1.544 -1.597", "H 5.432 0.658 -1.423", "H 4.634 -0.895 0.401", "H 3.821 -1.202 -1.996", "H 0.706 -0.855 2.008", "H -1.854 -0.765 -1.443", "H -3.163 -1.518 -1.040", "H -2.677 0.879 1.216", "H -2.904 0.497 -0.354", "H -1.298 0.083 2.330", "H -2.636 -0.580 2.795"], "saddle 2": ["O -0.161 -1.378 2.890", "Ge -0.133 -1.349 1.092", "O 1.328 -1.921 0.191", "O -1.509 -0.604 0.187", "S 0.974 0.822 1.277", "Ge -0.771 2.240 1.748", "F -0.911 -3.026 0.984", "O -1.422 0.916 -2.104", "O 2.464 -0.875 -2.103", "O 1.185 1.461 -1.598", "H -0.578 -2.202 3.194", "H 1.248 -2.878 0.033", "H -2.195 -1.277 0.041", "H -1.450 2.566 0.416", "H -1.669 1.482 2.726", "H -0.105 3.465 2.386", "H 0.244 1.334 -1.894", "H -1.497 0.389 -1.273", "H -1.977 1.696 -1.955", "H 1.669 0.657 -1.922", "H 2.127 -1.381 -2.858", "H 1.080 1.161 -0.152", "H 2.059 -1.298 -1.309"], "intermediate 2": ["O -0.498 0.703 -0.580", "Ge 0.586 -0.712 -0.729", "O 0.320 -1.898 -2.022", "O 1.349 -1.331 0.729", "S -1.699 -2.064 0.240", "Ge -3.202 -1.762 -1.459", "F 1.979 0.183 -1.489", "O 2.956 2.133 0.286", "O -0.934 1.452 2.083", "O 1.741 0.742 2.374", "H -0.111 1.471 -1.036", "H 0.956 -1.762 -2.745", "H -2.170 -1.070 1.025", "H -2.929 -0.398 -2.101", "H -2.906 -2.932 -2.402", "H -4.599 -1.849 -0.832", "H 2.735 1.488 -0.413", "H 3.925 2.152 0.314", "H 2.210 1.313 1.723", "H -0.876 1.256 1.122", "H -1.167 2.391 2.136", "H 0.818 1.086 2.389", "H 1.515 -0.591 1.387"], "held point 1": ["O -0.498 0.703 -0.580", "Ge 0.586 -0.712 -0.729", "O 0.320 -1.898 -2.022", "O 1.349 -1.331 0.729", "S -1.699 -2.064 0.240", "Ge -3.202 -1.762 -1.459", "F 1.979 0.183 -1.489", "O 2.956 2.133 0.286", "O -0.934 1.452 2.083", "O 1.741 0.742 2.374", "H -0.111 1.471 -1.036", "H 0.956 -1.762 -2.745", "H -2.170 -1.070 1.025", "H -2.929 -0.398 -2.101", "H -2.906 -2.932 -2.402", "H -4.599 -1.849 -0.832", "H 2.735 1.488 -0.413", "H 3.925 2.152 0.314", "H 2.210 1.313 1.723", "H -0.876 1.256 1.122", "H -1.167 2.391 2.136", "H 0.818 1.086 2.389", "H 1.515 -0.591 1.387"], "the products' complex": ["O 0.806 2.109 0.392", "Ge -0.197 1.930 -1.037", "O -1.928 2.134 -0.827", "O 0.110 0.440 -1.951", "S 3.062 -0.850 -1.504", "Ge 2.220 -1.909 0.331", "F 0.280 3.270 -2.072", "O -0.484 0.908 2.417", "O -1.462 -1.666 -0.936", "O -2.571 0.074 0.818", "H -2.249 -0.668 0.241", "H -2.291 1.433 -0.221", "H 1.044 0.129 -1.874", "H 3.398 -2.400 1.184", "H 1.329 -0.919 1.088", "H 1.416 -3.069 -0.270", "H 3.597 0.187 -0.823", "H 0.381 1.663 1.182", "H 0.009 0.123 2.702", "H -0.871 -0.993 -1.342", "H -0.861 -2.316 -0.539", "H -1.270 0.553 1.938", "H -3.467 -0.163 1.103"], "intermediate 3": ["O 0.421 -0.295 0.701", "Ge -0.962 -0.960 -0.607", "O -2.038 0.368 0.005", "O -0.875 -2.483 0.346", "S 0.327 -0.600 -2.385", "Ge 2.443 -0.920 -1.622", "F -2.363 -1.608 -1.655", "O -0.210 -0.674 3.244", "O 1.129 2.211 0.487", "O -1.244 2.927 -0.605", "H 0.176 -0.451 1.661", "H -2.924 0.254 -0.379", "H -1.493 -3.130 -0.028", "H 2.476 -2.165 -0.728", "H 2.942 0.333 -0.891", "H 3.223 -1.142 -2.929", "H 0.338 2.595 0.027", "H -1.175 -0.680 3.353", "H 0.076 -1.550 3.551", "H 1.855 2.263 -0.155", "H 0.696 0.677 0.617", "H -1.231 3.017 -1.570", "H -1.587 2.014 -0.438"], "saddle 3": ["O 0.156 -0.622 1.032", "Ge 0.771 0.524 -0.316", "O 2.359 0.958 0.396", "O 0.052 2.143 -0.222", "S 0.987 -0.540 -2.226", "Ge 3.263 -0.659 -2.424", "F -1.656 0.263 -0.959", "O -1.697 -2.084 0.039", "O -3.040 1.169 1.061", "O -1.135 0.540 2.811", "H -0.520 -1.321 0.694", "H 2.887 0.183 0.647", "H -0.853 2.066 -0.575", "H 3.822 0.760 -2.580", "H 3.832 -1.377 -1.194", "H 3.412 -1.488 -3.706", "H -1.911 0.837 2.250", "H -1.857 -1.271 -0.519", "H -0.337 -0.110 1.834", "H -2.576 0.808 0.254", "H -3.850 0.646 1.152", "H -0.703 1.352 3.122", "H -1.405 -2.779 -0.572"]}, "run_times": ["search by a learned potential (OrbMol-v2) plus a model of solvation, 5 runs (11 to 23 atoms): 49 to 944 s each on 16 vCPUs (AMD EPYC, Intel Xeon).", "convergence of saddles, with the descents to their ends, by B3LYP-D4 in C-PCM water, in PySCF, 7 runs (23 atoms): 413 to 1,086 s each on 8 vCPUs (AMD EPYC, Intel Xeon).", "relaxation of the lowest candidates by B3LYP-D4 in C-PCM water, in PySCF, 6 runs (23 atoms): 330 to 822 s each on 8 vCPUs (AMD EPYC).", "vibrations by B3LYP-D4 in C-PCM water, in PySCF, 11 runs (12 to 23 atoms): 142 to 928 s each on 16 vCPUs (AMD EPYC, Intel Xeon).", "def2-TZVPD single points in PySCF, in four functionals in SMD water, and in ωB97M-V also in C-PCM and a vacuum, 18 runs (2 to 23 atoms): 11 to 1,312 s each on 4 vCPUs (AMD EPYC, Intel Xeon).", "relaxed scan of a bond by B3LYP-D4 in C-PCM water, in PySCF (23 atoms): 140 s on 8 vCPUs (AMD EPYC).", "relaxation of the lowest candidates by B3LYP-D4 in C-PCM water, in PySCF, 9 runs (2 to 12 atoms): 12 to 239 s each on 4 vCPUs (AMD EPYC, Intel Xeon).", "vibrations by B3LYP-D4 in C-PCM water, in PySCF, 5 runs (2 to 11 atoms): 7 to 113 s each on 4 vCPUs (AMD EPYC, Intel Xeon).", "search by a learned potential (OrbMol-v2) plus a model of solvation, 3 runs (2 to 8 atoms): 11 to 182 s each on 4 vCPUs (AMD EPYC)."]}